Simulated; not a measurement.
{"formula": "La2Au3Si3", "space_group": "Pmmn", "property": "electric field gradients and quadrupole couplings", "method": {"name": "r²SCAN", "program": "dft", "known_error": "These runs use's own PAW data, which differ from the ground state's."}, "notes": ["The gradients are for atoms at rest. Vzz is the tensor's principal value of largest size. A coupling is the size of eQVzz/h, for the isotope's tabulated quadrupole moment Q (Stone, IAEA, INDC(NDS)-0833, 2021). A site's number counts its element's sites in the structure's order.", "Spin–orbit coupling is left out, which can move the gradients at and beside Au. In our tests it moved some heavy elements' by next to nothing, and Bi's in Bi₂Se₃ by over half."], "values": {"sites": {"La1": {"Vzz_1e21_V_per_m2": 1.51, "asymmetry": 0.17, "isotope": "139La", "quadrupole_coupling_size_MHz": 7.5, "highest_NQR_line_MHz": 1.6}, "La2": {"Vzz_1e21_V_per_m2": 2.22, "asymmetry": 0.46, "isotope": "139La", "quadrupole_coupling_size_MHz": 11.1, "highest_NQR_line_MHz": 2.32}, "Au1": {"Vzz_1e21_V_per_m2": -13.5, "asymmetry": 0.48, "Vzz_axis": "along c", "isotope": "197Au", "quadrupole_coupling_size_MHz": 179, "highest_NQR_line_MHz": 92.9}, "Au2": {"Vzz_1e21_V_per_m2": 32.2, "asymmetry": 0.07, "Vzz_axis": "along b", "isotope": "197Au", "quadrupole_coupling_size_MHz": 426, "highest_NQR_line_MHz": 213}, "Au3": {"Vzz_1e21_V_per_m2": -14.7, "asymmetry": 0.02, "Vzz_axis": "along c", "isotope": "197Au", "quadrupole_coupling_size_MHz": 194, "highest_NQR_line_MHz": 96.9}, "Si1": {"Vzz_1e21_V_per_m2": -0.48, "asymmetry": 0.3}, "Si2": {"Vzz_1e21_V_per_m2": 1.79, "asymmetry": 0.51}, "Si3": {"Vzz_1e21_V_per_m2": -1.01, "asymmetry": 0.55}}}, "structure": {"origin_choice": 2, "cell": {"a": 4.345, "b": 4.366, "c": 17.716}, "sites": [["La", "2a", 0.25, 0.25, 0.143], ["La", "2b", 0.25, 0.75, 0.6432], ["Au", "2a", 0.25, 0.25, 0.5031], ["Au", "2a", 0.25, 0.25, 0.7814], ["Au", "2b", 0.25, 0.75, -0.0001], ["Si", "2a", 0.25, 0.25, 0.9203], ["Si", "2b", 0.25, 0.75, 0.2867], ["Si", "2b", 0.25, 0.75, 0.4211]], "relaxed_in": "r²SCAN", "starting_structure": "a guess, made by putting other elements into another crystal's structure, and relaxing or resizing it with learned potentials"}, "ground_state": {"method": "r²SCAN", "program": "dft", "energy_above_hull_meV_per_atom": 2, "magnetic_order": "none"}, "notes_on_the_results": {"notes": ["By Löwdin's projections in the DFT code, Au1's d orbitals hold 9.57 electrons, and dxy + dx²−y² − (dxz + dyz)/2 − dz² is +0.04, with z along the axis of Vzz; Au2's d orbitals hold 9.52 electrons, and dxy + dx²−y² − (dxz + dyz)/2 − dz² is −0.07, with z along the axis of Vzz; Au3's d orbitals hold 9.56 electrons, and dxy + dx²−y² − (dxz + dyz)/2 − dz² is +0.04, with z along the axis of Vzz. These counts move charge from anions to cations, so they compare only between sites with like neighbours, and to about 0.03 electron. A positive imbalance makes Vzz more positive, but uneven p orbitals, which aren't counted, often outweigh it.", "The gradient at Au1, Au2 and Au3 is less sure than the known error says. Those of linear gold(I) were 11 to 38% too small, and those of square-planar gold(III) up to 1.9 mm/s off, most of all where the measured one is near zero.", "At La1, La2, Si1, Si2 and Si3, a coarser mesh of k-points may change the gradient by up to a quarter, or by 0.04 × 10²¹ V/m² where it is small."]}, "run_times": {"this_property": ["r²SCAN single point with electric field gradients (16 atoms, 576 k-points): 1.7 min on 4 vCPUs (Intel Xeon).", "r²SCAN single point with electric field gradients on a coarser k-mesh as a check (16 atoms, 256 k-points): 1.7 min on 4 vCPUs (Intel Xeon).", "r²SCAN single point (16 atoms, 256 k-points): 18 s on 16 vCPUs (AMD EPYC).", "Together these used 18 vCPU-minutes."]}}